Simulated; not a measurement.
{"formula": "TiFe4Au", "space_group": "F-43m", "property": "magnetocrystalline anisotropy and orbital moments", "method": {"name": "r²SCAN with spin–orbit coupling, by second variation with a local stand-in for r²SCAN's exchange–correlation kernel in the spins' response", "program": "dft", "known_error": "We haven't tested its orbital moments against measurements."}, "notes": ["Orbital moments are means over a site's atoms, within atomic spheres, in second variation, and positive where parallel to the atom's spin.", "The finest k-mesh has 512 points, with 56 empty bands and a smearing of 0.1 eV.", "The remaining notes are on the crystal's structure and ground state.", "r²SCAN puts the magnetic metals Cr, Fe and Co too low in energy beside many of their compounds, so one that has been made can seem unstable, most of all where that element is among its competing phases.", "r²SCAN can give a metal moments that are too large, or that the real one lacks, and can choose the wrong order."], "structure": {"cell": {"a": 6.859}, "sites": [["Ti", "4a", 0, 0, 0], ["Fe", "16e", 0.6263, 0.6263, 0.6263], ["Au", "4c", 0.25, 0.25, 0.25]], "relaxed_in": "r²SCAN", "starting_structure": "a calculated one from the Alexandria database"}, "values": {"anisotropy_constant_MJ_per_m3": null, "spin_magnetisation_T": 1.3, "orbital_moments_μB": {"spins along a": {"Ti": -0.038, "Fe": 0.038, "Au": 0.052}}}, "ground_state": {"method": "r²SCAN", "program": "dft", "energy_above_hull_meV_per_atom": 69, "magnetic_order": "ferrimagnetic"}, "notes_on_the_results": {"notes": ["In the calculated order, spins are parallel out to 2.45 Å, and opposed in all of the Fe–Ti pairs at 2.84 Å. The real crystal's pattern can be another.", "Spin–orbit coupling is added to the collinear state by second variation. In r²SCAN the spin moments within atomic spheres are Ti −1.17, Fe 2.70, Au 0.08 μB.", "The crystal and its order are cubic, so to second order in the coupling no direction is favoured. The fourth-order constant that is left isn't calculated. In a metal it is usually some hundredths of a MJ/m³, but can be much more where an atom has a large orbital moment."]}, "run_times": {"this_property": ["r²SCAN single point with force-theorem magnetic anisotropy (6 atoms, 8×8×8 k-mesh, spin-polarised): 37 s on 4 vCPUs (AMD EPYC)."]}}